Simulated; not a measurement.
{"material": "amorphous Al₇₅Si₁₆Y₉ oxynitride with 39% N", "family": "silicate glasses and oxynitrides", "design": {"base": "Al", "second": "Si", "second_percent": 16, "third": "Y", "third_percent": 9, "fourth": null, "fourth_percent": 0, "nitrogen": 39}, "nominal_atomic_percent": {"Al": 32.3, "N": 22.21, "O": 34.73, "Si": 6.89, "Y": 3.88}, "method": "One cell of this glass, which learned potentials quenched from the melt and DFT then relaxed. One cell's values scatter about the glass's. Springs kept the hot anions from pairing. So fast a quench leaves more disorder than a real glass has, and the composition may really crystallise or unmix. VASP then calculated the cells in r²SCAN+rVV10 at one k-point, without spin. A cell counts as relaxed if no force is over 0.15 eV/Å. A learned potential proposes how the ions follow a strain or a field, and directions in which it slides are pinned. That can leave one cell's modulus a fifth too high. The moduli are Voigt's averages, an upper bound. Neighbours are counted within 1.32 times the cation's usual distance to its three nearest anions, and their means are over the cations. The mean bond length averages each kind of bond's median. The formation energy is from the elements' crystals and molecules, whose runs had their own cutoff and k-meshes, with no correction. The electrons' responses are plain r²SCAN's. The spectrum is of independent electrons on a finer mesh, with the empty bands raised by HSE06's shift. Tauc's line is fitted where α is 30,000 to 200,000 per cm, and no gap is given where it ends well below the cells' lowest transitions. The index is at 633 nm, from ε∞ in a finite field, with that spectrum's dispersion.", "check_against_measurements": {"summary": "Against measurements on dense films and bulk glasses of oxides and oxynitrides, this method's mean error, and its root-mean-square error in a change, were: density 1% low and 5% (45 cases); Young's modulus 18% low and 21% (29 cases); index 1% high and 3% (34 cases); dielectric constant κ 3% low and 37% (76 cases); Tauc gap 13% low and 23% (31 cases, and 1 with no value). Over amorphous materials of all sorts, they were 1% high and 2% for 50 bond lengths, and 1% high and 13% for 53 coordination numbers. No formation energy or thermal conductivity was compared.", "properties": {"density": {"bar": "met", "least_change_taken_as_resolved": "12%"}, "Young's modulus": {"bar": "missed, with an error in a change of 21% (23% among films), against a bar of 11% and 64% for predicting no change", "least_change_taken_as_resolved": "26%"}, "refractive index": {"bar": "missed, with an error in a change of 4.1% among films, against a bar of 3.5% and 19% for predicting no change", "least_change_taken_as_resolved": "7%"}, "dielectric constant κ": {"bar": "missed, with an error in a change of 37% (45% among films), against a bar of 15% and 90% for predicting no change", "least_change_taken_as_resolved": "45%"}, "Tauc gap": {"bar": "missed, with an error in a change of 23%, against a bar of 9% and 39% for predicting no change", "least_change_taken_as_resolved": "26%"}, "mean bond length": {"bar": "missed, with an error in a change of 2.7% among films, against a bar of 2% and 22% for predicting no change", "least_change_taken_as_resolved": "4%"}, "mean coordination number": {"bar": "missed, with an error in a change of 13% (15% among films), against a bar of 10% and 69% for predicting no change", "least_change_taken_as_resolved": "17%"}}}, "atoms_in_the_cell": {"Al": 33, "N": 22, "O": 35, "Si": 7, "Y": 3}, "density_g_per_cm3": 3.16, "youngs_modulus_gpa": 166.745, "mean_coordination": 4.302, "mean_bond_length_angstrom": 1.863, "formation_energy_ev_per_atom": -2.437, "bulk_modulus_gpa": 124.051, "shear_modulus_gpa": 65.34, "failures": [], "structure_from_the_learned_potential": {"cubic_cell_side_angstrom": 10.537, "positions_angstrom": {"Al": [[6.681, 1.748, 8.768], [4.938, 2.998, 3.592], [9.303, 6.107, 10.292], [9.337, 8.227, 5.46], [9.929, 1.937, 8.329], [7.782, 10.026, 3.611], [3.125, 5.373, 8.423], [5.76, 9.882, 9.176], [2.895, 0.548, 1.529], [0.795, 4.364, 9.013], [6.308, 8.884, 6.292], [2.454, 1.485, 4.481], [8.622, 6.896, 2.771], [8.645, 9.734, 8.165], [6.272, 4.992, 9.093], [5.774, 0.43, 1.503], [4.152, 7.871, 7.515], [4.098, 5.457, 1.633], [6.68, 5.069, 1.538], [2.77, 4.554, 4.791], [0.033, 1.745, 0.773], [0.715, 7.395, 9.106], [4.605, 3.383, 6.738], [7.519, 8.561, 0.48], [2.096, 3.324, 2.137], [8.659, 0.204, 0.744], [8.279, 3.477, 10.306], [3.468, 8.51, 2.368], [9.474, 3.871, 2.643], [1.095, 6.4, 1.886], [1.488, 8.769, 6.699], [10.166, 0.516, 5.638], [4.78, 10.368, 4.028]], "N": [[3.804, 7.002, 9.032], [1.15, 9.077, 8.462], [0.362, 2.965, 2.067], [5.622, 0.823, 10.257], [4.279, 10.12, 2.177], [0.545, 1.266, 9.594], [2.831, 3.838, 6.491], [5.11, 1.876, 7.601], [9.238, 6.384, 5.77], [0.296, 9.307, 5.456], [9.474, 7.012, 8.721], [3.052, 3.083, 3.729], [8.082, 8.447, 6.85], [2.783, 7.634, 6.306], [6.016, 8.313, 10.095], [3.738, 0.586, 5.411], [5.341, 5.548, 0.218], [0.185, 3.386, 7.598], [5.405, 7.247, 5.989], [10.178, 5.882, 3.047], [4.918, 9.558, 7.499], [7.369, 9.971, 1.812]], "O": [[4.806, 4.638, 8.021], [2.504, 4.059, 9.485], [7.26, 5.7, 7.54], [7.136, 0.082, 8.221], [6.311, 3.29, 9.718], [3.6, 5.975, 4.236], [8.533, 7.249, 1.068], [1.77, 7.951, 2.479], [8.318, 2.527, 8.683], [10.24, 0.087, 1.462], [9.103, 0.449, 4.25], [1.391, 5.936, 8.322], [2.379, 5.11, 1.839], [4.057, 7.251, 1.341], [5.23, 4.328, 2.443], [8.039, 3.966, 1.651], [5.665, 1.456, 3.115], [2.836, 0.694, 8.184], [9.583, 0.513, 7.286], [8.636, 9.542, 9.969], [8.769, 8.411, 3.74], [6.4, 9.817, 4.732], [8.77, 1.895, 0.509], [1.923, 0.509, 3.086], [0.964, 1.837, 5.508], [0.905, 4.568, 5.116], [7.087, 6.116, 3.054], [5.459, 3.724, 5.195], [8.934, 4.064, 4.38], [2.393, 10.189, 0.124], [7.72, 5.269, 10.145], [9.989, 4.37, 10.171], [0.488, 6.776, 0.279], [3.044, 2.238, 1.094], [4.055, 8.527, 4.028]], "Si": [[8.527, 6.751, 7.404], [1.21, 3.327, 6.354], [4.141, 0.543, 7.086], [1.652, 0.006, 9.241], [4.841, 7.145, 10.334], [9.982, 5.279, 4.701], [3.918, 7.324, 5.113]], "Y": [[4.105, 2.536, 9.686], [6.743, 5.498, 5.238], [0.388, 9.536, 3.107]]}}, "structure_relaxed_by_dft": {"cubic_cell_side_angstrom": 10.53, "positions_angstrom": {"Al": [[6.668, 1.755, 8.763], [4.941, 2.995, 3.583], [9.297, 6.1, 10.292], [9.332, 8.231, 5.458], [9.919, 1.945, 8.315], [7.772, 10.02, 3.609], [3.123, 5.381, 8.43], [5.752, 9.879, 9.169], [2.898, 0.538, 1.534], [0.791, 4.365, 9.001], [6.307, 8.881, 6.289], [2.446, 1.48, 4.479], [8.608, 6.895, 2.774], [8.63, 9.74, 8.157], [6.259, 4.996, 9.093], [5.768, 0.428, 1.502], [4.152, 7.861, 7.501], [4.101, 5.454, 1.626], [6.679, 5.064, 1.513], [2.777, 4.549, 4.786], [0.036, 1.752, 0.765], [0.715, 7.394, 9.107], [4.606, 3.385, 6.733], [7.52, 8.551, 0.477], [2.097, 3.321, 2.14], [8.652, 0.205, 0.745], [8.263, 3.473, 10.293], [3.462, 8.497, 2.379], [9.462, 3.855, 2.65], [1.101, 6.393, 1.893], [1.498, 8.767, 6.686], [10.154, 0.524, 5.634], [4.777, 10.351, 4.025]], "N": [[3.788, 7.01, 9.026], [1.16, 9.072, 8.451], [0.363, 2.955, 2.078], [5.616, 0.828, 10.251], [4.285, 10.103, 2.178], [0.55, 1.281, 9.58], [2.833, 3.827, 6.487], [5.113, 1.874, 7.591], [9.243, 6.387, 5.771], [0.298, 9.308, 5.452], [9.465, 7.012, 8.724], [3.057, 3.073, 3.728], [8.076, 8.441, 6.852], [2.781, 7.616, 6.292], [6.017, 8.307, 10.079], [3.727, 0.573, 5.407], [5.331, 5.556, 0.211], [0.168, 3.4, 7.579], [5.406, 7.244, 6.0], [10.168, 5.875, 3.049], [4.916, 9.548, 7.493], [7.363, 9.956, 1.807]], "O": [[4.8, 4.641, 8.016], [2.497, 4.06, 9.486], [7.255, 5.693, 7.546], [7.123, 0.091, 8.214], [6.307, 3.293, 9.724], [3.626, 5.96, 4.227], [8.534, 7.244, 1.069], [1.767, 7.939, 2.504], [8.303, 2.534, 8.663], [10.24, 0.093, 1.447], [9.087, 0.452, 4.251], [1.39, 5.935, 8.318], [2.38, 5.104, 1.842], [4.049, 7.251, 1.338], [5.229, 4.308, 2.417], [8.033, 3.954, 1.652], [5.662, 1.452, 3.111], [2.845, 0.697, 8.185], [9.574, 0.516, 7.283], [8.626, 9.542, 9.958], [8.75, 8.405, 3.744], [6.394, 9.805, 4.727], [8.761, 1.894, 0.496], [1.933, 0.494, 3.087], [0.963, 1.832, 5.504], [0.914, 4.569, 5.108], [7.074, 6.106, 3.044], [5.455, 3.717, 5.185], [8.924, 4.062, 4.39], [2.391, 10.185, 0.125], [7.708, 5.27, 10.156], [9.973, 4.364, 10.152], [0.489, 6.768, 0.287], [3.042, 2.229, 1.099], [4.072, 8.518, 4.028]], "Si": [[8.523, 6.752, 7.406], [1.211, 3.325, 6.353], [4.147, 0.538, 7.075], [1.647, 0.009, 9.233], [4.83, 7.149, 10.323], [9.981, 5.278, 4.704], [3.931, 7.313, 5.11]], "Y": [[4.074, 2.511, 9.667], [6.74, 5.486, 5.236], [0.379, 9.537, 3.101]]}}, "run_times": ["melt and quench on the learned potential PET-MAD-S 1.6 (with VASP's single points, to correct its pressure), 6 runs (100 to 102 atoms): 2,641 to 2,952 s each on 4 vCPUs (Intel Xeon).", "r²SCAN+rVV10 relaxation in VASP, 6 runs (100 to 102 atoms): 258 to 448 s each on 16 vCPUs (AMD EPYC, Intel Xeon).", "r²SCAN response to a field in VASP, 4 runs (100 to 102 atoms): 527 to 1,094 s each on 16 vCPUs (AMD EPYC, Intel Xeon).", "r²SCAN+rVV10 force constants in VASP, 4 runs (100 to 102 atoms): 443 to 618 s each on 16 vCPUs (AMD EPYC).", "r²SCAN+rVV10 elastic constants in VASP, 6 runs (100 to 102 atoms): 582 to 890 s each on 16 vCPUs (AMD EPYC, Intel Xeon).", "HSE06 levels in VASP, 4 runs (100 to 102 atoms): 119 to 194 s each on 16 vCPUs (AMD EPYC).", "r²SCAN optical spectrum in VASP, 4 runs (100 to 102 atoms): 435 to 750 s each on 16 vCPUs (AMD EPYC, Intel Xeon)."]}